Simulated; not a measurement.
{"formula": "Y2NiZn2", "space_group": "C2/m", "property": "electric field gradients and quadrupole couplings", "method": {"name": "r²SCAN", "program": "our DFT code", "known_error": "In our tests on 74 crystals, 83 quadrupole couplings of various elements lay typically 10% from the measured ones, and within 25% four times in five, though small ones can be far off."}, "notes": ["The gradients are for atoms at rest. Vzz is the tensor's principal value of largest size. A coupling is the size of eQVzz/h, for the isotope's tabulated quadrupole moment Q (Stone, IAEA, INDC(NDS)-0833, 2021). A site's number counts its element's sites in the structure's order.", "The gradient at Ni is less sure than the known error says. In our repeats of gradients over 0.3 × 10²¹ V/m² that passed our other checks, our DFT code's and VASP's sizes differed by over a quarter at 17 of 48 sites of Ni and 12 of 44 of Ir, against 4% of all others."], "caution": "Some of these results are doubtful; see the notes after them.", "values": {"sites": {"Y1": {"Vzz_1e21_V_per_m2": 4.46, "asymmetry": 0.47}, "Y2": {"Vzz_1e21_V_per_m2": 2.54, "asymmetry": 0.6}, "Ni": {"Vzz_1e21_V_per_m2": -3.17, "asymmetry": 0.2, "isotope": "61Ni", "quadrupole_coupling_size_MHz": 12.4, "highest_NQR_line_MHz": 6.26}, "Zn1": {"Vzz_1e21_V_per_m2": -2.18, "asymmetry": 0.96, "Vzz_axis": "at 56° to its shortest bond (to Ni)", "isotope": "67Zn", "quadrupole_coupling_size_MHz": 6.42, "highest_NQR_line_MHz": 1.71}, "Zn2": {"Vzz_1e21_V_per_m2": 5.19, "asymmetry": 0.98, "isotope": "67Zn", "quadrupole_coupling_size_MHz": 15.3, "highest_NQR_line_MHz": 4.07}}}, "structure": {"cell": {"a": 10.553, "b": 3.804, "c": 10.85, "beta": 112.07}, "sites": [["Y", "4i", 0.0011, 0, 0.3365], ["Y", "4i", 0.1926, 0, 0.1231], ["Ni", "4i", 0.3027, 0, 0.6819], ["Zn", "4i", 0.3211, 0, 0.4477], ["Zn", "4i", 0.4728, 0, 0.1092]], "relaxed_in": "r²SCAN", "starting_structure": "a calculated one from the Alexandria database"}, "ground_state": {"method": "r²SCAN", "program": "our DFT code", "energy_above_hull_meV_per_atom": 36, "magnetic_order": "none"}, "notes_on_the_results": {"notes": ["At Y1, Y2 and Ni, a coarser mesh of k-points may change the gradient by up to a quarter, or by 0.04 × 10²¹ V/m² where it is small.", "Where the asymmetry is near 1, Vzz's sign and axis say little."]}, "run_times": {"this_property": ["Our DFT code, r²SCAN single point with electric field gradients, 2 runs (10 atoms): 23 s (960 k-points) and 59 s (2,100 k-points) on 16 vCPUs (AMD EPYC)."]}}